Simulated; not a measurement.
{"formula": "LiInWF6", "space_group": "C2/c", "property": "effective masses", "method": {"name": "r²SCAN+U without spin–orbit coupling or phonons, as the bare bands' conductivity masses, averaged over each edge's carriers at 300 K", "program": "The DFT code and BoltzTraP2 26.3.1"}, "notes": ["A carrier's mass is the harmonic mean over directions.", "The distance to the next band is the least at one k-point, among the states within 0.1 eV of the edge.", "A density-of-states mass is that of one band with both spins which would hold as many carriers.", "Spin–orbit coupling on its heavy atoms can change the masses markedly.", "The moments are held in their order, which a real crystal may have lost at 300 K. Another order, even of nearly the same energy, can halve or double a heavy mass.", "Values are capped at 50 mₑ. A heavier mass is only rough, and the interpolation's noise can make it far too light.", "These masses can depend strongly on the U, and with the same U two codes differed by a quarter in one of our tests. Real carriers in such a crystal may hop as small polarons, which are left out.", "Coordinates of k are in the reciprocal axes of the conventional cell.", "The remaining notes are on the crystal's structure and ground state.", "The gap in r²SCAN+U may be too narrow, but a U on Mo or W can also open a gap in a crystal that is really a metal.", "The magnetic orders were compared without spin–orbit coupling, which is strong on W, and can change which is lowest.", "r²SCAN+U can choose the wrong magnetic order, or give one to a crystal that really has none.", "With a U, an order of the d orbitals can distort a crystal far more than it really does."], "caution": "Some of these results are doubtful; see the notes after them.", "values": {"electron_mass_mₑ": 11, "electron_masses_by_direction_mₑ": {"at 14° from [101]": 4.2, "along b": 37, "at 26° from [10−1]": "over 50"}, "electron_density_of_states_mass_mₑ": 6.6, "effective_density_of_conduction_states_at_300_K_per_cm3": 4.2e+20, "conduction_bottom_at": "zone-boundary point k = (0, 1, 0)", "distance_to_the_next_conduction_band_of_its_spin_eV": 0.0, "distance_to_the_conduction_bottom_of_the_other_spin_eV": 1.01, "hole_mass_mₑ": 7.3, "hole_masses_by_direction_mₑ": {"at 12° from [10−1]": 3.3, "at 29° from [101]": 19, "along b": 19}, "hole_density_of_states_mass_mₑ": 8.4, "effective_density_of_valence_states_at_300_K_per_cm3": 6.2e+20, "valence_top_at": "zone-boundary point k = (0.5, 0.5, 0)", "distance_to_the_next_valence_band_of_its_spin_eV": 0.0, "distance_to_the_valence_top_of_the_other_spin_eV": 0.82}, "structure": {"cell": {"a": 5.473, "b": 9.058, "c": 11.945, "beta": 90.77}, "sites": [["Li", "4e", 0, 0.3139, 0.25], ["In", "4a", 0, 0, 0], ["W", "4e", 0, 0.6567, 0.25], ["F", "8f", 0.1359, 0.49, 0.3374], ["F", "8f", 0.184, 0.204, 0.843], ["F", "8f", 0.1883, 0.1681, 0.3387]], "relaxed_in": "r²SCAN+U (U = 3 eV on W)", "starting_structure": "a calculated one from the Alexandria database"}, "ground_state": {"method": "r²SCAN+U", "program": "dft", "energy_above_hull_meV_per_atom": 121, "magnetic_order": "ferromagnetic", "kind_of_order_is_decided_in_this_method": false}, "notes_on_the_results": {"notes": ["Electrons, whose edge lies at the zone-boundary point k = (0, 1, 0): 4.25 mₑ at 14° from [101], 36.7 along b and 58 at 26° from [10−1], with a harmonic mean of 10.7. Their density-of-states mass, that of one band with both spins which would hold as many carriers as all their valleys do, is 6.57 mₑ. At the edge's own wavevector, the next band of its spin lies 0.16 eV higher. Among the states within 0.1 eV of the edge, that vertical distance falls to zero. The other spin's edge lies about 1.01 eV higher.", "The valence band comes within 0.02 eV of its top at the zone-boundary point k = (0, 1, 0) too.", "The remaining notes are on the crystal's structure and ground state.", "The crystal's relaxation began in space group P-31c with 18 atoms in the primitive cell, and didn't keep that symmetry.", "The lowest calculated mixture of competing phases rests on the fitted energy of W, with which that metal's compounds are usually off by 0.1 eV for each of its atoms, and seldom by over 0.3. Alloys and other metal-rich compounds of W are left out in r²SCAN+U, and one of them might lower the mixture.", "The magnetic order is undecided, since the lowest states are too close to rank with confidence.", "The gap depends on the order: in r²SCAN+U and on the same k-points, another state, with opposed spins and no net moment, has a gap that is 0.16 eV wider."], "on_the_method": {"known_error": "We have no test on magnets or on bands as narrow as its electrons' and holes', whose masses depend strongly on the functional and the U, and whose real carriers often hop as small polarons."}}, "run_times": {"this_property": ["r²SCAN+U single point with band energies, 5 runs (18 atoms, 120 k-points, spin-polarised): from 23 s (bands at 269 k-points) to 69 s (bands at 320 k-points) on 16 vCPUs, summing to 3.7 min.", "BoltzTraP2, band interpolation and Boltzmann transport (18 atoms, 6 bands, 582 irreducible k-points): 7 s on 4 vCPUs (AMD EPYC).", "Together these used 59 vCPU-minutes."]}}